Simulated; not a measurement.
{"formula": "TlBe2F5", "space_group": "C2/c", "property": "electronic permittivity and Born charges", "method": {"name": "HSE06 perturbation theory, with the ions held, on the structure from r²SCAN", "program": "dft", "known_error": "In our tests of HSE06 on 19 crystals without moments, the electronic permittivity was typically 2% from the measured one, and at worst 35% too low."}, "notes": ["The indices and the reflectance, at normal incidence, hold well below the gap and above the vibrations, and the polarisability is by Clausius and Mossotti's relation. A single permittivity is a mean over directions, and the single index and the reflectance follow from the mean electronic permittivity. The principal indices are listed lowest first, and the birefringence is their spread.", "Tensors have x along a and y in the plane of a and b, and a Born tensor is that of the atom at its site's listed position, with a row for each direction of the field. An element's sites are numbered in the structure's order.", "The values leave out spin–orbit coupling.", "The remaining notes are on the crystal's structure and ground state.", "Without spin–orbit coupling, the gap in r²SCAN of a halide of Tl or Pb is typically about 10% too narrow.", "With spin–orbit coupling a gap in r²SCAN is usually too narrow, so it needn't be nearer the real one than the gap without."], "caution": "Some of these results are doubtful; see the notes after them.", "values": {"electronic_permittivity": 2.19, "refractive_index": 1.48, "principal_refractive_indices": [1.461, 1.487, 1.487], "birefringence": 0.027, "reflectance_below_the_gap": 0.037, "electronic_polarisability_Å3_per_formula_unit": 7.73, "electronic_permittivity_tensor": [[2.21, 0, 0.01], [0, 2.21, 0], [0.01, 0, 2.13]], "born_charges_e": [{"site": "Tl", "mean": 1.56, "tensor": [[1.8, -0.02, 0.04], [-0.02, 1.77, -0.02], [0.04, -0.02, 1.12]]}, {"site": "Be", "mean": 1.9, "tensor": [[1.83, -0.05, 0], [0.07, 1.84, 0.01], [0, 0.01, 2.03]]}, {"site": "F1", "mean": -1.01, "tensor": [[-1.38, 0, 0.35], [0, -0.75, 0], [0.32, 0, -0.9]]}, {"site": "F2", "mean": -1.16, "tensor": [[-1.14, -0.02, 0.01], [0, -1.14, -0.04], [0.01, -0.04, -1.2]]}, {"site": "F3", "mean": -1.01, "tensor": [[-0.9, 0.23, -0.2], [0.23, -1.21, 0.26], [-0.2, 0.25, -0.94]]}]}, "structure": {"cell": {"a": 8.053, "b": 4.634, "c": 12.253, "beta": 91.19}, "sites": [["Tl", "4a", 0, 0, 0], ["Be", "8f", 0.1675, 0.4791, 0.2034], ["F", "4e", 0, 0.5907, 0.25], ["F", "8f", 0.1701, 0.4948, 0.5815], ["F", "8f", 0.1892, 0.1564, 0.2398]], "relaxed_in": "r²SCAN", "starting_structure": "a calculated one from the Materials Project"}, "ground_state": {"method": "r²SCAN", "program": "dft", "energy_above_hull_meV_per_atom": 3, "magnetic_order": "none"}, "notes_on_the_results": {"notes": ["The structure's stability wasn't tested in HSE06. In r²SCAN a vibration at Γ is imaginary, at 35i cm⁻¹.", "The remaining notes are on the crystal's structure and ground state.", "The crystal's relaxation began in space group P2/c with 32 atoms in the primitive cell, and ended within 0.03 Å of the higher symmetry of space group C2/c."]}, "run_times": {"this_property": ["HSE06 single point (16 atoms, 12 k-points): 6 s on 16 vCPUs (AMD EPYC).", "HSE06 DFPT permittivity and Born charges with their ground state (16 atoms, 12 k-points, further k-points of its own for the field's response): 42 s on 16 vCPUs (Intel Xeon).", "Together these used 13 vCPU-minutes."]}}